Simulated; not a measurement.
{"formula": "Y2BiRuO8", "space_group": "Cmmm", "property": "Mössbauer parameters", "of": {"nucleus": "99Ru"}, "method": {"name": "r²SCAN", "program": "dft", "known_error": "In our tests its isomer shifts missed 11 measured ones by 0.06 mm/s on average, of a range of 1.9."}, "notes": ["The parameters are for atoms at rest. Velocities are for the γ ray of 89.4 keV. The coupling is eQVzz, for the excited level's tabulated quadrupole moment Q of +231 mb (Stone, IAEA, INDC(NDS)-0833, 2021).", "The hyperfine field rests on the calculated magnetic order, leaves out its orbital and dipolar parts, which can be as large, and isn't given as a value. In our tests on two oxides, with parallel spins, it was 0.9 and 2.9 times the measured one.", "The isomer shift is against Ru metal, from the density at the nucleus by a straight line that is fitted to the measured shifts of 11 sites. Four of those are complex ions, which we calculated in salts of our own choice. We haven't compared this nucleus's calculated couplings with measured ones.", "Spin–orbit coupling is left out, which can move the gradients at and beside Bi. In our tests it moved some heavy elements' by next to nothing, and Bi's in Bi₂Se₃ by over half.", "The gradients are those of the magnetic state, whose order, uneven filling of the orbitals or slight distortion can give a site a gradient or an asymmetry that the structure's symmetry forbids.", "The gradient at Ru depends on how its open d shell is filled, which spin–orbit coupling, left out here, can change. In our tests on four salts of Fe with nearly degenerate d orbitals, the splittings were mostly 1.6 to 3 times too large.", "The remaining notes are on the crystal's structure and ground state.", "The magnetic orders were compared without spin–orbit coupling, which is strong on Ru, and can change which is lowest.", "r²SCAN can choose the wrong magnetic order, or give one to a crystal that really has none."], "caution": "The crystal's structure or ground state is in some doubt; see the notes after the results.", "structure": {"cell": {"a": 6.935, "b": 7.102, "c": 6.648}, "sites": [["Y", "4k", 0, 0, 0.2534], ["Bi", "2b", 0.5, 0, 0], ["Ru", "2c", 0.5, 0, 0.5], ["O", "4g", 0.1983, 0, 0], ["O", "4h", 0.2318, 0, 0.5], ["O", "8n", 0, 0.3193, 0.2714]], "relaxed_in": "r²SCAN", "starting_structure": "a calculated one from the Alexandria database"}, "values": {"sites": {"Ru": {"isomer_shift_mm_per_s": 0.14, "quadrupole_coupling_mm_per_s": -1.23, "Vzz_1e21_V_per_m2": -15.8, "asymmetry": 0.36, "Vzz_axis": "along c", "contact_hyperfine_field_T": null}}}, "ground_state": {"method": "r²SCAN", "program": "dft", "energy_above_hull_meV_per_atom": 96, "magnetic_order": "antiferromagnetic"}, "notes_on_the_results": {"notes": ["At Ru the calculation gives a contact hyperfine field of size 20.7 T.", "By Löwdin's projections, Ru's d orbitals hold 5.99 electrons, and dxy + dx²−y² − (dxz + dyz)/2 − dz² is −0.36, with z along the axis of Vzz. These counts move charge from anions to cations, so they compare only between sites with like neighbours, and to about 0.03 electron. A positive imbalance makes Vzz more positive, but uneven p orbitals, which aren't counted, often outweigh it.", "The remaining notes are on the crystal's structure and ground state.", "Without a U, the gap in r²SCAN of a compound with moments on an open d shell can be several times too narrow."]}, "run_times": {"this_property": ["r²SCAN single point with electric field gradients (24 atoms, 245 k-points, spin-polarised): 30 s on 16 vCPUs (AMD EPYC).", "r²SCAN single point (24 atoms, 245 k-points, spin-polarised): 34 s on 16 vCPUs (AMD EPYC).", "Together these used 17 vCPU-minutes."]}}